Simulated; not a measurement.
{"fragment": "TiCl2", "formula": "TiCl2", "face": "C49-TiSi₂(021)", "about": "Part of a network of reactions for the thermal atomic layer deposition of TiSi2 on itself. The slab was cut from the crystal at rev-vdW-DF2's lattice (a = 3.537, b = 13.585, c = 3.572 Å), and is 8.6 Å thick, with its lowest 56% of atoms held and Si outermost. In rev-vdW-DF2 it had the lowest surface energy, by only 0.1%, of 34 endings of 9 low-index faces that aren't polar, each in its smallest cell, at chemical potentials midway between those of the film's equilibria with its two neighbouring solids. In rev-vdW-DF2's tests of this slab with Cl, CO and an adatom, a finer k-mesh than the energies' moved an energy of adsorption by up to 0.010 eV (0.7%), a wider cell (where the site was the same) by 0.01 eV (0.8%), and more held layers by 0.04 eV (3.3%), where the percentages are of those energies' mean size. By rev-vdW-DF2's static energies this ending would take up more Si even at the film's Si-poor limit, so a lone fragment here binds to a face that would probably be partly covered. The solid TiSi2 of a cycle's reactions is the usual form, against which this one's static energy is -0.015 eV an atom in rev-vdW-DF2. The film is taken to be this form of the crystal, though it may grow in another, or be amorphous.", "method": "Plane-wave PAW DFT. rev-vdW-DF2 made the structures and vibrations, from starts that learned potentials proposed, and r²SCAN+rVV10, optB88-vdW and RPBE are single points on those structures. optB88-vdW is close kin to rev-vdW-DF2, so their agreement shows little, and RPBE has no dispersion, so it binds large fragments too weakly. A star marks what is adsorbed. Each fragment is alone in its cell on a clean face, where a film that grows is crowded and rough. Energies are electronic, with no zero-point energy unless they say so. The slab is Ti30Si60, with its lowest 50 atoms held, in a cell of 1.36 nm² by 25 Å, with a dipole correction. Its k-mesh is 2×2 shifted for structures and 3×3 for energies, which are extrapolated from a Gaussian smearing of 0.2 eV. Each energy had a search for lower electronic states. rev-vdW-DF2's also tested for a magnet, and the other methods have spin only where it found one. Free molecules and solids were relaxed in rev-vdW-DF2 too, in cells and meshes of their own, and each method has one cutoff for them and the slab. Atoms count as bonded within 1.22 times the sum of their covalent radii plus 0.1 Å, and hollows of different stacking aren't told apart. Wavenumbers are with the slab held still, so by the reduced mass the stretch of a bond to one of its atoms is too low, by up to about half where that atom is much the lighter.", "search": "The learned potential PET-MAD relaxed 112 starts, which were made by docking it at random sites. It then tried 64 changes to the lowest. Another learned potential relaxed 144 more starts. DFT relaxed 5 of the proposed structures.", "known_errors": ["Against 9 binding energies of H, O and small molecules on Ru, Rh and Ir, derived from measurements, the mean absolute error was 0.33 eV (29% of the mean size) in rev-vdW-DF2, 0.49 (43%) in r²SCAN+rVV10, 0.33 (29%) in optB88-vdW and 0.29 (25%) in RPBE. In rev-vdW-DF2, all of them were too strong. RPBE's error is mostly that of NH₃ and two alkanes, which it binds too weakly or not at all. In rev-vdW-DF2, 7 differences between them of over 0.2 eV (0.61 on average) were 25% off, and 100% had the right sign. So rev-vdW-DF2 missed our pass mark (0.2 eV and 25%, with differences under 50% off and 85% right in sign). Trends between faces are barely tested. No measured case had a halogen, a precursor or a large ligand, or was on Mo or a compound.", "In all 26 whole reactions that were checked against tabulated enthalpies (of metal halides, carbonyls and RuO₄), all four methods put the way from the gaseous precursor to the film too far uphill, by a mean 1.6 to 1.9 eV a molecule (47% to 57% of the mean size). Their spread doesn't show this error, and how it's shared among the steps is unknown.", "A random 75 early fragments were searched again, about three times as hard and from another seed. In rev-vdW-DF2 that found a state over 0.1 eV lower (3% of a mean formation energy) in 6 of them, by at most 0.8 eV. The larger ones among them had had about 50 to 65 starts on PET-MAD, where later ones have 112."], "first_starts_that_became_something_else_on_PET-MAD": {"TiCl* + Cl*": 1}, "formation_energy_eV": {"reaction": "Ti(solid) + 2 HCl(g) → TiCl2* + H2(g)", "rev-vdW-DF2": -3.82, "r²SCAN+rVV10": -4.05, "optB88-vdW": -3.9, "RPBE": -3.09, "range": "0.96 eV, 26% of their mean size (0.23 eV without RPBE)", "signs": "agree"}, "in_rev-vdW-DF2": {"bonded": "Ti to 3 Si and 2 Ti; Cl to 1 Ti", "bonds_to_the_slab_Å": {"Ti1–Si(s)": [2.43, 2.54, 2.74], "Ti1–Ti(s)": [3.03, 3.23], "Cl3–Ti(s)": [2.67]}, "own_bonds_Å": {"Ti1–Cl2": 2.23, "Ti1–Cl3": 2.31}, "bader_charge_e": 0.22, "bader_charges_e": {"Ti1": 1.41, "Cl2": -0.56, "Cl3": -0.63}, "work_function_eV": {"clean": 4.95, "with_it": 5.18}, "d_band_centre_of_the_bonded_atoms_when_clean_eV": 1.01, "largest_move_of_a_slab_atom_Å": 0.36, "wavenumbers_cm-1": "43 67 87 101 147 172 237 341 401", "poses_and_their_eV_above_it_on_the_structures_mesh": [["Ti to 3 Si and 2 Ti; Cl to 1 Ti", 0.0], ["Ti to 3 Si and 3 Ti; Cl to 1 Ti", 0.05], ["Ti to 4 Si and 2 Ti; Cl to 1 Si", 0.31], ["Ti to 2 Si", 0.32]], "structure_Å": "Ti1 0.00 0.00 0.91; Cl2 -1.15 -0.75 2.66; Cl3 2.17 0.07 1.72; Si(s) -0.14 0.01 -1.83; Ti(s) 2.39 0.23 -0.93; Ti(s) -0.30 2.55 -1.04; Si(s) 0.58 -2.02 -0.32; Si(s) -2.13 0.65 -0.33"}, "run_times": ["a search for a fragment's poses with the learned potential PET-MAD (93 atoms): 652 s on 16 vCPUs (Intel Xeon).", "relaxations with a learned potential, and not DFT (93 atoms): 17 s on one shared H100.", "rev-vdW-DF2 relaxation of a slab, 6 runs (90 to 93 atoms): 52 to 249 s each on 16 vCPUs (AMD EPYC, Intel Xeon).", "rev-vdW-DF2 single point on a slab, with a search for lower electronic states, 4 runs (90 to 93 atoms): 31 to 540 s each on 16 vCPUs (AMD EPYC, Intel Xeon).", "r²SCAN+rVV10 single point on a slab, with a search for lower electronic states, 2 runs (90 to 93 atoms): 119 to 410 s each on 16 vCPUs (AMD EPYC, Intel Xeon).", "optB88-vdW single point on a slab, with a search for lower electronic states, 2 runs (90 to 93 atoms): 33 to 44 s each on 16 vCPUs (AMD EPYC).", "RPBE single point on a slab, with a search for lower electronic states, 2 runs (90 to 93 atoms): 44 to 117 s each on 16 vCPUs (AMD EPYC, Intel Xeon).", "rev-vdW-DF2 force constants of an adsorbate by finite differences in the DFT code (93 atoms): 947 s on 16 vCPUs (Intel Xeon)."]}